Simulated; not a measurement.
{"formula": "BN", "space_group": "P6_3/mmc", "property": "point defect", "of": {"defect": "Nb on B's site"}, "method": {"name": "DD-RSH-CAM supercell at one k-point, with the atoms relaxed from where r²SCAN+rVV10 left them after a search in PBEsol, and corrected for its size", "program": "VASP 6.6.1, with our DFT code for the band gap and the permittivities, and pydefect 0.10.1 for the correction", "known_error": "Only four levels of V to Ni in semiconductors were checked, which were 0.5 eV from measured ones on average and up to 1.2; those tests had no relaxation in the hybrid and no 4d or 5d guest. This method failed a later check on impurities of many sorts, though it would have passed without the cases in Ge. It missed 6 of 24 measured levels, and we allowed at most a fifth. With each missed one put at a band edge, it was off by 19% of the gap on average, and a guess of mid-gap by 28%. That leaves out 82 more, which it hadn't settled or hadn't been run for. Of the 17 in hosts other than Ge it missed 3, and was off by 14%, against that guess's 25%."}, "notes": ["Charges from +2 to −4 were calculated, in a supercell of 96 atoms whose images lie 9.9 Å apart. There, at one mean-value k-point, away from Γ, VASP relaxed 20 defect structures with PBEsol, and then, with r²SCAN+rVV10, the best at each charge that the defect held. A relaxation stops, often at its first step in the second functional, once it is predicted to gain under 4 meV more in the first or 8 meV in the second, and that gain is counted. One that runs out of steps may have up to 50 meV left. The size correction (after Kumagai and Oba) uses a static permittivity of 3.2 to 6.3 by axis.", "Each charge's spin was chosen at a k-point that splits degenerate levels, and in PBEsol unless another came close there, so a higher one may be the true one. Only the nearest neighbours are listed, so longer bonds may be left out.", "The remaining notes are on the crystal's structure and ground state.", "The gap in r²SCAN+rVV10 is typically 20 to 30% too narrow, by our tests."], "caution": "Some of these results are doubtful; see the notes after them.", "values": {"stable_charges": null, "transition_levels": null}, "structure": {"cell": {"a": 2.501, "c": 6.526}, "sites": [["B", "2c", "1/3", "2/3", 0.25], ["N", "2d", "1/3", "2/3", 0.75]], "relaxed_in": "r²SCAN+rVV10", "starting_structure": "a measured one from the Crystallography Open Database"}, "ground_state": {"method": "r²SCAN+rVV10", "program": "our DFT code", "energy_above_hull_meV_per_atom": 0, "magnetic_order": "none"}, "notes_on_the_results": {"notes": ["The defect's levels aren't settled, since at a charge of −4 the whole cell rearranged. The study goes on without counting those runs of the defect, so none of the numbers below is settled. That leaves no calculated state at a charge of −4, though one there may be stable. It may lie far lower, so any formation energy below may be far too high, and any charge beyond those that were calculated is a guess.", "VASP then relaxed the perfect cell and seven of the defect's structures in DD-RSH-CAM, on the same lattice but without dispersion forces. The perfect cell's atoms hardly moved. The valence-band top is the perfect cell's highest level, moved by r²SCAN's step from its k-point to the true top, and the gap of 6.7 eV is DD-RSH-CAM's by our DFT code. DD-RSH-CAM's share of exact exchange falls from 100% at short range to 26% at long range, which is the inverse of the crystal's electronic permittivity, and is half way between at 0.3 Å.", "As the Fermi level rises through the gap, the defect's charge goes from +2 to +1, then 0, then −1, then −2. (+2/+1) lies 1.79 eV above the valence-band top and 4.95 eV below the conduction-band bottom. (+1/0) lies 3.31 eV above the valence-band top and 3.42 eV below the conduction-band bottom. (0/−1) lies 5.29 eV above the valence-band top and 1.45 eV below the conduction-band bottom. (−1/−2) lies 6.03 eV above the valence-band top and 0.71 eV below the conduction-band bottom.", "Counting from the valence-band top, the study from r²SCAN+rVV10's energies, in HSE06's gap of 5.5 eV, has (+2/+1) at 1.41 eV; (+1/0) at 2.73 eV; (0/−1) at 4.43 eV; (−1/−2) at 5.24 eV. That puts (+2/+1) 4.11 eV, (+1/0) 2.79 eV, (0/−1) 1.09 eV and (−1/−2) 0.28 eV below HSE06's conduction-band bottom.", "At a charge of +2, it has 4 N at 1.86 to 2.24 Å, where B had 3 N at 1.44 Å, and lies 1.0 Å off the site. At a charge of +1, with one unpaired electron and 87% of the atoms' spin on one Nb, it has 4 N at 1.92 to 2.28 Å, where B had 3 N at 1.44 Å, and lies 1.1 Å off the site. At a charge of 0, with two unpaired electrons and 87% of the atoms' spin on one Nb, it has 4 N at 1.98 to 2.30 Å, where B had 3 N at 1.44 Å, and lies 1.2 Å off the site. At a charge of −1, with one unpaired electron and 78% of the atoms' spin on one Nb, it has 4 N at 1.99 to 2.26 Å and 1 B at 2.34 Å, where B had 3 N at 1.44 Å, and lies 1.3 Å off the site. At a charge of −2, it has 4 N at 2.05 to 2.22 Å and 3 B at 2.32 to 2.36 Å, where B had 3 N at 1.44 Å, and lies 1.4 Å off the site.", "The defect's own relaxation in DD-RSH-CAM gained 0.07 eV at +2, 0.06 eV at +1, 0.05 eV at 0, 0.06 eV at −1, 0.04 eV at −2 and 0.10 eV at −3.", "At a charge of +1 the defect can capture an electron from the conduction-band bottom, which frees 3.42 eV. Its luminescence isn't settled, since its levels aren't, so these numbers are only for information. The atoms then move, by 1.2 amu^½ Å in mass-weighted distance, and give 0.47 eV to phonons, so the emission peaks at 2.95 eV. Of that relaxation, 0.13 eV is the correction for the cell's size, mostly for the ions' polarisation beyond it. The motion and its forces are only those within the cell. By the forces that set off that motion, the phonons' mean energy is 130 meV, and so the Huang–Rhys factor is 3.6. That makes the band 0.58 eV wide at half its height in the cold, and 0.58 eV at 300 K. The two states' parabolas cross 4.7 eV up, which is the classical barrier to capture without light. Any error in DD-RSH-CAM's gap passes into these energies.", "At a charge of −4 at least one starting structure didn't settle, or rearranged the whole cell, and is left out. Where Nb has a partly filled d or f shell, its levels are less sure, since its starting structures and spins come from semilocal functionals, and a hybrid too can misplace such a shell.", "These further numbers aren't settled. A state at a charge of −4 isn't counted, since the whole cell rearranged before the hybrid's own relaxation. If it is counted, then by DD-RSH-CAM's own states, at +2, +1, 0, −1, −2, −3 and −4, the uncounted state at a charge of −4 misses being stable by 0.57 eV.", "No functional gave this defect settled charges or levels, so there are none to compare.", "Across a series of dopants on B's site in this crystal, r²SCAN+rVV10, HSE06 and DD-RSH-CAM mostly agree on the trend of the levels that all three give as values. Among 12 dopants, 66 pairs of those levels have the same charges and lie at least 5% of the gap apart in some functional, and all three put 54 of these pairs in the same order. That leaves out any level that one of them doesn't settle, on which they may agree less. On whether a dopant can turn positive, negative, both or neither anywhere in the gap, they agree for 9 of the 9 whose stable charges all three give."]}, "run_times": {"this_property": ["Our DFT code, r²SCAN DFPT permittivity and Born charges with their ground state (4 atoms, 324 k-points, further k-points of its own for the field's response): 16 s on 4 vCPUs (Intel Xeon).", "Our DFT code, RPA@r²SCAN dielectric matrix at one q-point with its ground state (4 atoms, 18 k-points, 317 empty bands, 150 eV screening cutoff): 2 s on 4 vCPUs (AMD EPYC).", "Our DFT code, DD-RSH-CAM single point (4 atoms, 192 k-points): 3 s on 16 vCPUs (AMD EPYC).", "Our DFT code, DD-RSH-CAM's screened stand-in single point with band energies (4 atoms, 192 k-points, bands at 6 k-points): 11 s on 16 vCPUs (AMD EPYC).", "Our DFT code, r²SCAN single point, 2 runs (4 atoms): 3 s (324 k-points) and 7 s (1,350 k-points) on 4 vCPUs.", "Our DFT code, r²SCAN single point with band energies, 4 runs (4 atoms): from 2 s (720 k-points, bands at 4 k-points) to 4 s (324 k-points, bands at 140 k-points) on 4 vCPUs, summing to 12 s.", "Our DFT code, HSE06 single point with band energies (4 atoms, 192 k-points, bands at 6 k-points): 12 s on 16 vCPUs (AMD EPYC).", "Our DFT code, r²SCAN DFPT Γ-point phonons, permittivity and Born charges with their ground state (4 atoms, 324 k-points, further k-points of its own for the field's response): 8 s on 4 vCPUs (Intel Xeon 6975P-C).", "pydefect, finite-size charge corrections, 28 runs: 2 to 3 s each on 4 vCPUs (AMD EPYC), summing to 76 s.", "Its runs, timed or not, include those on the perfect crystal, and the semilocal search for the defect's structures."]}}